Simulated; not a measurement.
{"formula": "La2InBi4", "space_group": "P-4m2", "property": "relaxed structure and formation energy", "method": {"name": "r²SCAN+rVV10", "program": "our DFT code"}, "notes": ["A learned potential took the relaxation's first steps, and DFT finished it. No distortion of lower symmetry was looked for, except any that an order of spins or orbitals brings, so the crystal may be unstable against one.", "The values with spin–orbit coupling rest on a further run, with no atom moved. All the others leave it out. In our tests on six compounds, our DFT code and VASP differed by 0.01 eV per atom on average in the coupling's effect on the formation energy.", "The hull is built from a list of measured and predicted phases of these elements, in the same method. Most of those were relaxed by a learned potential and then loosely by DFT, which in a few left the potential's cell as it was.", "Without spin–orbit coupling, which lowers free atoms of Tl, Pb, Bi and Po, the cohesive energy is too high.", "The states at the Fermi level are averaged over about 0.1 eV.", "A label such as Bi1 counts that element's sites, in the structure's order.", "The formation energy is relative to double hcp La, fcc In and rhombohedral Bi.", "Our list of phases has no other structure of this formula, so none was compared."], "structure": {"cell": {"a": 4.602, "c": 10.811}, "sites": [["La", "2g", 0, 0.5, 0.2653], ["In", "1a", 0, 0, 0], ["Bi", "1c", 0.5, 0.5, 0.5], ["Bi", "1d", 0, 0, 0.5], ["Bi", "2g", 0, 0.5, 0.8256]], "relaxed_in": "r²SCAN+rVV10", "before_relaxation": {"source": "a calculated one, made by putting other elements into a structure from the Materials Project or the Crystallography Open Database and relaxing it with the learned potential PET-OMat", "space_group": "P-4m2", "cell": {"a": 4.644, "c": 10.906}, "sites": [["La", "2g", 0, 0.5, 0.2614], ["In", "1a", 0, 0, 0], ["Bi", "1c", 0.5, 0.5, 0.5], ["Bi", "1d", 0, 0, 0.5], ["Bi", "2g", 0, 0.5, 0.817]]}}, "values": {"formation_energy_eV_per_atom": -0.75, "energy_above_hull_meV_per_atom": 14, "cohesive_energy_eV_per_atom": 3.79, "band_gap_eV": 0.0, "states_at_fermi_level_per_eV_per_atom": 0.26, "unenhanced_sommerfeld_coefficient_mJ_per_K2_per_mol_of_atoms": 0.61, "density_g_per_cm3": 8.91, "volume_Å3_per_atom": 32.7, "magnetic_order": "none", "formation_energy_with_spin_orbit_eV_per_atom": -0.736, "band_gap_with_spin_orbit_eV": 0.0, "states_at_fermi_level_with_spin_orbit_per_eV_per_atom": 0.35, "dimensions_of_bonding": 3, "is_polar": false, "nearest_neighbours_Å": {"In–Bi": 2.97, "Bi–Bi": 3.25, "La–Bi": 3.4}, "neighbours": {"La": "8 Bi (4 at 3.40 and 4 at 3.42 Å) and 2 In at 3.68 Å", "In": "4 Bi at 2.97 Å and 4 La at 3.68 Å", "Bi1": "4 Bi at 3.25 Å and 4 La at 3.42 Å", "Bi2": "4 Bi at 3.25 Å and 4 La at 3.42 Å", "Bi3": "2 In at 2.97 Å (101° apart) and 4 La at 3.40 Å"}, "lowest_mixture_of_other_formulas": [{"formula": "LaBi2", "space_group": "C2/m", "share_of_atoms": 0.429, "formation_energy_eV_per_atom": -0.887, "structure_is_from": "our own calculations"}, {"formula": "InBi", "space_group": "F-43m", "share_of_atoms": 0.286, "formation_energy_eV_per_atom": -0.04, "structure_is_from": "the Materials Project"}, {"formula": "LaBi", "space_group": "Fm-3m", "share_of_atoms": 0.286, "formation_energy_eV_per_atom": -1.305, "structure_is_from": "the Materials Project"}], "energy_above_that_mixture_meV_per_atom": 14}, "notes_on_the_results": {"notes": ["The InBi in the mixture lies 13 meV per atom below a measured form, which is in space group P4/nmm (COD 9008957).", "No moments survive from a start with parallel spins."], "on_the_method": {"known_error": "On compounds with a large volume per atom in our tests, it missed measured formation enthalpies by 0.06 eV per atom and volumes by 1.7% on average. Its competing phases and elements may have used any of our builds. Put on one zero, their energies agreed within 0.13 meV per atom in nine of ten, but about one magnetic run in fifty ended in another state."}}, "run_times": {"relaxation_and_ground_state": ["Our DFT code, r²SCAN+rVV10 single point, 4 runs (7 atoms): from 11 s (144 k-points, light settings) to 22 s (384 k-points) on 4 vCPUs (AMD EPYC), summing to 67 s.", "Our DFT code, r²SCAN+rVV10 relaxation (7 atoms, 192 k-points, 5 steps): 13 s on 16 vCPUs (AMD EPYC).", "Our DFT code, r²SCAN+rVV10 single point with band energies (7 atoms, 196 k-points, bands at 111 k-points): 11 s on 16 vCPUs (AMD EPYC).", "Our DFT code, r²SCAN+rVV10 single point with density of states (7 atoms, 147 k-points, 1,176-point k-mesh for the density of states): 14 s on 16 vCPUs (AMD EPYC).", "Our DFT code, r²SCAN+rVV10+SOC single point with density of states (7 atoms, 147 k-points, 1,176-point k-mesh for the density of states): 29 s on 16 vCPUs (AMD EPYC).", "Together these used 22 vCPU-minutes."]}}